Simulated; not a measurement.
{"formula": "AgZnPO4", "space_group": "P2_1", "property": "point defect", "of": {"defect": "interstitial Zn"}, "method": {"name": "r²SCAN supercell at one k-point, searched from several starting structures in PBEsol, corrected for its size, and set against HSE06's band edges", "program": "VASP 6.6.1, with our DFT code for the band edges and the permittivity, and pydefect 0.10.1 for the correction"}, "notes": ["Charges from +2 to 0 were calculated, in a supercell of 56 atoms whose images lie 9.7 Å apart. There, at one mean-value k-point, away from Γ, VASP relaxed seven defect structures with PBEsol, and then, with r²SCAN, the best at each charge that the defect held. A relaxation stops, often at its first step in the second functional, once it is predicted to gain under 4 meV more in the first or 8 meV in the second, and that gain is counted. One that runs out of steps may have up to 50 meV left. The size correction (after Kumagai and Oba) uses a static permittivity of 8.0 to 8.6 by axis.", "The remaining notes are on the crystal's structure and ground state.", "r²SCAN puts Cu's and Ag's filled d levels too high, so such a compound's gap is typically 0.8 to 1.5 eV too narrow, and can close."], "caution": "Some of these results are doubtful; see the notes after them.", "values": {"host_band_gap_eV": 3.89, "stable_charges": [2, 0], "further_charges_may_be_stable": true, "transition_levels": [{"charges": "+2/0", "above_valence_band_eV": 2.51, "below_conduction_band_eV": 1.39}], "formation_energy_with_fermi_level_at_valence_band_top_eV": {"+2": -1.4, "+1": 1.59, "0": 3.61}, "formation_energy_with_fermi_level_in_mid_gap_eV": 2.49, "growth_for_these_energies": {"chemical_potentials_from_elements_at_0_K_eV": {"Zn": -2.66}, "in_equilibrium_with": ["elemental Ag", "solid Ag₃PO₄ (structure by analogy)", "solid Zn₃(PO₄)₂ from the Materials Project", "solid Zn₂P₂O₇ from the Materials Project"]}, "capture_of_a_carrier": {"charge_before": 0, "captures": "hole", "zero_phonon_line_eV": 2.02, "relaxation_energy_eV": 0.9, "mean_phonon_energy_meV": 39, "huang_rhys_factor": 22.9, "classical_barrier_to_nonradiative_capture_eV": 0.35, "emission_peak_if_radiative_eV": 1.12, "emission_width_at_300_K_eV": 0.55}}, "structure": {"cell": {"a": 5.009, "b": 8.322, "c": 8.889, "beta": 90.42}, "sites": [["Ag", "2a", 0.0392, 0, -0.0018], ["Ag", "2a", 0.459, 0.0055, 0.5073], ["Zn", "2a", 0.0555, 0.6927, 0.6689], ["Zn", "2a", 0.4785, 0.6879, 0.171], ["P", "2a", 0.0211, 0.3098, 0.6652], ["P", "2a", 0.4368, 0.2979, 0.1655], ["O", "2a", 0.1574, 0.7789, 0.474], ["O", "2a", 0.1641, 0.8195, 0.1967], ["O", "2a", 0.1734, 0.4703, 0.6519], ["O", "2a", 0.2301, 0.1745, 0.6821], ["O", "2a", 0.2565, 0.798, 0.8266], ["O", "2a", 0.3243, 0.2101, 0.3039], ["O", "2a", 0.3289, 0.4717, 0.163], ["O", "2a", 0.3403, 0.2139, 0.0199]], "relaxed_in": "r²SCAN", "starting_structure": "a calculated one from the Alexandria database"}, "ground_state": {"method": "r²SCAN", "program": "our DFT code", "energy_above_hull_meV_per_atom": 9, "magnetic_order": "none"}, "notes_on_the_results": {"notes": ["Aligned by the mean electrostatic potential, HSE06's valence-band top lies 0.95 eV below r²SCAN's, and its conduction-band bottom 0.48 eV above r²SCAN's, whose gap is 2.46 eV with the supercell's settings. Unless it is said below, a deep level stays put while those edges move, so its depth changes by that edge's shift.", "The level (+2/0) takes more than one electron at once (negative U), and there the charge +1 lies 0.48 eV higher.", "At a charge of +2, it has 4 O at 1.92 to 2.05 Å. At a charge of 0, it has 3 O at 2.09 to 2.22 Å, and 2 O atoms have moved 1.0 to 1.3 Å off their sites.", "By these energies the crystal can't form from O₂ at 1000 K and 1 bar (−1.10 eV for O), so the growth that needs the least of that gas is taken, whether or not it is the best. From its element at 0 K, whatever else that would form, it costs 2.66 eV less.", "At a charge of 0 the defect can capture a hole from the valence-band top, which frees 2.02 eV. The atoms then move, by 6.0 amu^½ Å in mass-weighted distance, and give 0.90 eV to phonons, so the emission peaks at 1.12 eV. Of that relaxation, 0.35 eV is the correction for the cell's size, mostly for the ions' polarisation beyond it. The motion and its forces are only those within the cell. By the forces that set off that motion, the phonons' mean energy is 39 meV, and so the Huang–Rhys factor is 23. That makes the band 0.44 eV wide at half its height in the cold, and 0.55 eV at 300 K. The two states' parabolas cross 0.35 eV up, which is the classical barrier to capture without light. Any error in HSE06's gap passes into these energies. This capture is at the level (+1/0), 2.02 eV above the valence-band top and 1.87 eV below the conduction-band bottom. That isn't among the levels above, since the state at a charge of +1 misses being stable by 0.48 eV where it comes nearest. In that state, with one unpaired electron and 44% of the atoms' spin on one Zn and one Ag, it has 3 O at 2.02 to 2.07 Å, and 2 O atoms have moved 0.8 to 1.1 Å off their sites. Stiff modes rule the phonons' mean energy, so the Huang–Rhys factor is a lower bound. The hole is taken from its band's edge, though by this method it first traps itself in this crystal, by 1.08 eV, which would lower the zero-phonon line by as much. In our tests in GaN, this method's emission peaks were 0.15 to 0.9 eV too low.", "At a charge of +2 and 0 at least one starting structure didn't settle, or rearranged the whole cell, and is left out. No run was made at a negative charge, since the search stops where PBEsol shows no level of the defect's own for more electrons, so such a state isn't ruled out.", "With the Fermi level less than 0.70 eV above the valence-band top its energy is below zero, so it would form until it had pushed the Fermi level back.", "Each charge's spin was chosen at a k-point that splits degenerate levels, and in PBEsol unless another came close there, so a higher one may be the true one. Only its likeliest places were calculated, so a lower one may have been missed. Only the nearest neighbours are listed, so longer bonds may be left out. HSE06 often makes so wide a gap too narrow, by a few tenths of an eV or, in the widest, by over 2 eV, so levels may lie further from one edge or both than is given, and one just inside the true gap may be missed. The edges' error also passes into the formation energies of charged states, and of those with a shallow or localised carrier.", "The remaining notes are on the crystal's structure and ground state.", "The crystal lies 9 meV per atom above another structure of this formula, a measured one (COD 2228075) in space group P2_1/c."], "on_the_method": {"known_error": "This sort of defect wasn't checked systematically, but donors' levels deeper than 0.1 eV were 0.4 eV from measured ones on average, and anion vacancies' 0.6 eV; formation energies were 0.5 eV off for Schottky and Frenkel pairs, nearly all in halides, and a like calculation of neutral oxygen vacancies was 0.8 eV off."}}, "run_times": {"this_property": ["Our DFT code, r²SCAN single point (28 atoms, 24 k-points): 37 s on 4 vCPUs (Intel Xeon).", "Our DFT code, HSE06 single point with band energies (28 atoms, 45 k-points, bands at 4 k-points): 10 min on 16 vCPUs (Intel Xeon).", "Our DFT code, r²SCAN single point with band energies (28 atoms, 54 k-points, bands at 4 k-points): 16 s on 16 vCPUs (Intel Xeon).", "Our DFT code, r²SCAN DFPT Γ-point phonons, permittivity and Born charges with their ground state (28 atoms, 54 k-points, further k-points of its own for the field's response): 5.4 min on 16 vCPUs (Intel Xeon).", "pydefect, finite-size charge corrections, 9 runs: 2 to 3 s each on 4 vCPUs (Intel Xeon), summing to 21 s.", "Its runs, timed or not, include those on the perfect crystal, and any on an element, but not those behind its hull of competing phases."]}}